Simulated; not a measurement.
{"formula": "Sr3CaAu4", "space_group": "Im-3m", "property": "Bader charges", "method": {"name": "r²SCAN, with Bader's analysis of the density", "program": "our DFT code", "known_error": "In our tests on over 100 crystals, our DFT code's and VASP's mean charges of an element differed by 0.01 e in the median, and by about 0.3 e at most, in perchlorates, where our DFT code's match a calculation with all the electrons."}, "notes": ["A Bader charge is not an oxidation state: in a salt it's usually smaller, and in an alloy it also counts how the atoms share the space.", "Our own script averages the atoms' charges, and gives any maximum of the density on a bond between two like atoms of a non-metal or metalloid to those atoms.", "Electrons between the atoms, as in an electride, count as an atom's unless the density has a maximum there.", "The values leave out spin–orbit coupling."], "structure": {"cell": {"a": 7.521}, "sites": [["Sr", "6b", 0, 0.5, 0.5], ["Ca", "2a", 0, 0, 0], ["Au", "8c", 0.25, 0.25, 0.25]], "relaxed_in": "r²SCAN", "starting_structure": "a calculated one from the Alexandria database"}, "values": {"mean_charges_e": {"Sr": 1.35, "Ca": 1.4, "Au": -1.36}, "mean_basin_volumes_Å3": {"Sr": 19.0, "Ca": 15.0, "Au": 35.2}}, "ground_state": {"method": "r²SCAN", "program": "our DFT code", "energy_above_hull_meV_per_atom": 66, "magnetic_order": "none"}, "run_times": {"this_property": ["Our DFT code, r²SCAN single point with Bader charges (8 atoms, 8×8×8 k-mesh): 12 s on 4 vCPUs (AMD EPYC)."]}}